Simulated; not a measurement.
{"formula": "TmCo12B6", "space_group": "R-3m", "property": "plasma frequency and Fermi velocity", "method": {"name": "r²SCAN", "program": "Our DFT code and BoltzTraP2 26.3.1", "known_error": "In our tests on 28 metals, its plasma frequencies missed the measured ones by 13% in the median and were mostly too high, most of all in the magnets Fe and FeSn, at 1.7 and 2.6 times the measured."}, "notes": ["BoltzTraP2 interpolated the bands from 1024 irreducible k-points. The sums over the Fermi surface are at 300 K, without spin–orbit coupling. The plasma frequency is Drude's, unscreened. All electrons are taken to have one mean free path λ, which isn't calculated. Correlations that make electrons heavier are left out.", "These are the figures of the magnetic order that is given, and can change much with that order.", "The remaining notes are on the crystal's structure and ground state.", "Tm is calculated as trivalent, with its 4f electrons held in the core, so their moment and levels are left out. Its PAW file is pslibrary's, regenerated with an added f projector that was set by agreement with VASP.", "r²SCAN puts the magnetic metals Cr, Fe and Co too low in energy beside many of their compounds, so one that has been made can seem unstable, most of all where that element is among its competing phases.", "r²SCAN can give a metal moments that are too large, or that the real one lacks, and can choose the wrong order."], "caution": "The crystal's structure or ground state is in some doubt; see the notes after the results.", "values": {"plasma_frequency_eV": 2.81, "rms_fermi_velocity_1e5_m_per_s": 2.2, "resistivity_times_mean_free_path_1e-16_ohm_m2": 16.4, "lowest_plasma_frequency_eV": 2.52, "highest_plasma_frequency_eV": 2.94, "resistivity_times_mean_free_path_along_best_axis_1e-16_ohm_m2": 16.3, "resistivity_times_mean_free_path_along_worst_axis_1e-16_ohm_m2": 16.7, "spin_polarisation_of_current_percent": 53}, "structure": {"cell": {"a": 9.322, "c": 7.335}, "sites": [["Tm", "3a", 0, 0, 0], ["Co", "18g", 0.3678, 0, 0.5], ["Co", "18h", 0.0903, 0.9097, 0.3657], ["B", "18h", 0.1499, 0.8501, 0.6185]], "relaxed_in": "r²SCAN", "starting_structure": "a calculated one from the Materials Project"}, "ground_state": {"method": "r²SCAN", "program": "our DFT code", "energy_above_hull_meV_per_atom": 32, "magnetic_order_without_4f_moments": "ferromagnetic", "kind_of_order_is_decided_in_this_method": false}, "notes_on_the_results": {"notes": ["The plasma frequency is 2.94 eV in the ab plane and 2.52 along c, with a root mean square of 2.81.", "The resistivity times λ is 16.3 × 10⁻¹⁶ Ω m² in the ab plane and 16.7 along c, with a harmonic mean of 16.4.", "The mean plasma frequency is 2.46 eV for the majority spin and 1.36 eV for the minority spin, which add in squares. In these sums the two spins have 0.21 and 0.40 states per eV and atom, with root-mean-square velocities of 3.28 and 1.31 × 10⁵ m/s. With one relaxation time, the current's spin polarisation is 53%, in favour of the majority spin.", "The remaining notes are on the crystal's structure and ground state.", "The magnetic order is undecided, since the lowest states are too close to rank with confidence."]}, "run_times": {"this_property": ["Our DFT code, r²SCAN single point with band energies, 11 runs (19 atoms, 1,024 k-points, spin-polarised): from 38 s (bands at 55 k-points) to 79 s (bands at 320 k-points) on 16 vCPUs (AMD EPYC), summing to 11 min.", "BoltzTraP2, band interpolation and Boltzmann transport, 4 runs (19 atoms, 22 bands): from 6 s (55 irreducible k-points) to 13 s (1,024 irreducible k-points) on 4 vCPUs (AMD EPYC), summing to 34 s.", "Together these used 2.9 vCPU-hours."]}}